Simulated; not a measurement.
{"molecule": "In(SH)", "what": "The cross section and rate for the ionisation of (sulfanyl)indium by electrons, with its polarisability, in the gas", "formula": "HInS", "ligands": {"SH": "sulfanyl"}, "about": "Each species is calculated as one molecule in vacuum, in its lowest form found. Molecules are chosen to fill series, and some have never been made.", "series": ["The ions of M(SH), in the gas", "The ions of InX, in the gas", "The ions of InMeₙ(SH), in the gas", "The ions of In(SH)ₙ, in the gas"], "method": {"structure": "The lowest form found of the neutral, a singlet, from starts that the learned potential OrbMol-v2 proposed. It was relaxed in ωB97X-D3(BJ), in PySCF.", "cross_section": "The binary-encounter-Bethe (BEB) model of Kim and Rudd (Phys. Rev. A 50, 3954), a formula with no fitted constant, on the binding and kinetic energies of Hartree–Fock orbitals from PySCF 2.15.1. Those are in def2-TZVP. The level with the largest share (95%) of the orbital that ωB97X-D3(BJ)'s ion lacks is moved to ωB97M-V's vertical ionisation energy, as is any that lies above that, and the others keep Hartree–Fock's energies, which are often too deep. The rates depend strongly on those levels, so they're rougher than the peak. It's the total over all the ions that a collision gives, but leaves out excitation followed by autoionisation. Orbitals of like energies are listed together. Atoms beyond Ne have that basis uncontracted, and SBKJC core potentials, after Huo and Kim (Chem. Phys. Lett. 319, 576). Ionisation from those cores is left out.", "on_G₀W₀'s_levels": "The same sum, on ωB97X-D3(BJ)'s orbitals in that basis, with their binding energies from PySCF's G₀W₀ (density-fitted, by analytic continuation), and with no level moved. Each estimates a band of the photoelectron spectrum, without spin–orbit coupling, though beyond about 20 eV a real band often breaks up into satellites. Levels that DFT puts deeper than 40 eV only keep DFT's energies, and are marked so. A level's make-up is Löwdin's, in the free atoms' orbitals.", "dipole_and_polarisability": "ωB97M-V without its VV10 term, in PySCF, with all electrons in x2c-TZVPPall and diffuse functions. The polarisability is the electronic part alone, from the dipole in small static fields."}, "checks_against_measurements": ["On 13 measured peak cross sections of main-group molecules (etchants, CO2 and halides of Si, Ga, Ge and Sn), BEB on Hartree–Fock's levels is off by a mean of 1.54 Å² (20.6%), and it misses the limits that were set beforehand (20% in values, 50% in their differences, and 85% of those with the right sign). Its mean signed error is -9.8%, and its largest is 3.71 Å². Its differences between related molecules are 38% off, and 10 of the 11 that are clearly not zero have the right sign. On those 13, BEB on G₀W₀'s levels is off by 22.7%, and misses the limits too. On 7 more (alcohols, oxides of nitrogen and C2H2), which are too few to judge, the two are off by 12.5% and 20.6%, or 16.1% and 19.5% with a rough value for SiMe4.", "The rates, and the cross sections away from the peak, aren't checked.", "On 240 measured photoelectron bands up to 20 eV, of 50 small closed-shell molecules with no metal (matched in order), G₀W₀ is off by a mean of 0.24 eV (1.6%) and at most 1.0 eV, which passes the limit of 3% that was set beforehand. On 58 measured first bands of closed shells, many with heavy atoms, G₀W₀ is off by a mean of 0.15 eV (1.3%) and at most 0.5 eV, which passes the limit of 3% that was set beforehand. Radicals' aren't checked.", "On 16 measured polarisabilities (of hydrides, halides, three metallocenes and OsO4), ωB97M-V is off by a mean of 0.31 Å³ (3.6%), which passes the limit of 6% that was set beforehand, as do its trends. It had no case like this one, so this counts as unchecked."], "vertical_ionisation_energy_eV": {"ωB97M-V": 8.52, "PBE0-D3(BJ)": 8.45, "r²SCAN-D4": 8.46, "B2GP-PLYP-D3(BJ)": 8.5, "CCSD(T)": 8.57}, "Hartree–Fock_orbitals_[binding_eV,kinetic_eV,electrons]": [[8.2, 18.1, 2, "moved to the ionisation energy"], [9.6, 17.1, 2], [12.3, 17.3, 2], [14.1, 18.7, 2], [24.8, 20.0, 2], [28.0, 121.1, 10], [97.5, 89.5, 6], [144.8, 59.8, 2]], "BEB_cross_section_Å²": {"10 eV": 0.482, "12 eV": 1.41, "15 eV": 2.93, "20 eV": 4.99, "30 eV": 7.16, "50 eV": 8.67, "70 eV": 8.72, "100 eV": 8.18, "200 eV": 6.31, "500 eV": 3.72, "1000 eV": 2.27}, "its_peak": {"eV": 60, "Å²": 8.78}, "BEB_rate_coefficient_for_Maxwellian_electrons_m³_per_s": {"kT = 2 eV": {"value": 6.7e-16, "with_the_methods'_highest_and_lowest_ionisation_energies": [6.5e-16, 6.9e-16]}, "kT = 3 eV": {"value": 4.1e-15, "with_the_methods'_highest_and_lowest_ionisation_energies": [4e-15, 4.2e-15]}, "kT = 5 eV": {"value": 2e-14, "with_the_methods'_highest_and_lowest_ionisation_energies": [2e-14, 2e-14]}, "kT = 10 eV": {"value": 8e-14, "with_the_methods'_highest_and_lowest_ionisation_energies": [8e-14, 8.1e-14]}}, "on_G₀W₀'s_levels": {"G₀W₀_levels_[binding_eV,kinetic_eV,electrons,make-up]": [[8.5, 19.8, 2, "48% S 3p, 33% In 5s"], [9.2, 17.5, 2, "92% S 3p"], [12.1, 17.9, 2, "45% S 3p, 40% In 5s"], [13.4, 19.0, 2, "50% S 3p, 23% H 1s"], [21.3, 27.9, 2, "61% S 3s"], [24.6, 105.5, 2, "87% In 4d"], [24.7, 121.3, 8, "100% In 4d"], [85.2, 89.9, 6, "100% In 4p", "DFT's"], [128.3, 60.5, 2, "100% In 4s", "DFT's"]], "BEB_cross_section_Å²": {"10 eV": 0.569, "12 eV": 1.52, "15 eV": 3.14, "20 eV": 5.25, "30 eV": 7.68, "50 eV": 9.29, "70 eV": 9.35, "100 eV": 8.79, "200 eV": 6.81, "500 eV": 4.02, "1000 eV": 2.46}, "its_peak": {"eV": 60, "Å²": 9.41}, "BEB_rate_coefficient_for_Maxwellian_electrons_m³_per_s": {"kT = 2 eV": 7.3e-16, "kT = 3 eV": 4.4e-15, "kT = 5 eV": 2.1e-14, "kT = 10 eV": 8.6e-14}, "agreement": "Its first level, at 8.52 eV, is within 1% of ωB97M-V's vertical ionisation energy without its spin–orbit shift. Its peak is 7% above that on Hartree–Fock's levels, and its rate at kT = 3 eV is 8% above theirs."}, "in_ωB97M-V": {"dipole_moment_D": 2.52, "mean_polarisability_Å³": 10.5}, "atoms_in_ωB97X-D3(BJ)_Å": "In 0.000 0.000 0.000; S -1.342 1.368 -1.547; H -0.228 1.930 -2.040", "run_times": ["ωB97X-D3(BJ) relaxations of a neutral species, with its vibrations, and its single points in four functionals and with spin–orbit coupling, and its ions at that structure, its Hartree–Fock orbitals and its dipole in small fields, in PySCF (3 atoms): 82 s on 4 vCPUs (AMD EPYC).", "ωB97X-D3(BJ) single points of a neutral and its cation, with the neutral's Hartree–Fock orbitals and G0W0 levels, in PySCF (3 atoms): 11 s on 4 vCPUs (AMD EPYC)."]}